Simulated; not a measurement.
{"material": "K₀.₅Ag₀.₅Nb₀.₅Sb₀.₅O₃/SrTiO₃ on KTaO₃(001)", "family": "junctions of perovskite oxides", "design": {"substrate": "KTaO3", "face": "001", "first": "K0.5Ag0.5Nb0.5Sb0.5O3", "second": "SrTiO3"}, "junction": "K₀.₅Ag₀.₅Nb₀.₅Sb₀.₅O₃/SrTiO₃ on KTaO₃(001)", "structure": "perovskite", "substrate": "KTaO₃", "face": "(001)", "method": {"program": "dft", "version": "0.2.0 for most permittivities and relaxations of superlattices", "settings": "PAW at 520 eV. Each layer is relaxed in r²SCAN as a strained bulk crystal. Its band edges are those of a dielectric-dependent hybrid, which is PBE0 with its share of exact exchange set once to the inverse of the layer's electronic permittivity in r²SCAN. r²SCAN adds the shifts from a finer k-mesh and from spin–orbit coupling. The potentials at the atoms of an r²SCAN superlattice line up the two layers, whose middles are held while the interfaces relax, and the barriers are the mean of its two interfaces'."}, "check_against_measurements": {"summary": "The barrier for holes was compared with five measured junctions (Schafranek et al., 2011; Treske et al., 2015; Baniecki et al., 2017; Kim et al., 2019; Hoffmann et al., 2026), which are too few for a verdict. Two of the five are photoemission values that their authors think 0.3 and 0.4 eV too small, and two more junctions were left out since laboratories disagree. Its mean error was 0.58 eV in a value, more than the measured values' mean size of 0.34 eV, and 0.43 eV in a change between two junctions, which beats predicting no change (0.73 eV) only through one of the five. Two barriers calculated as 1.1 eV were measured as 0.16 and 0.30 eV, and one calculated as −0.54 eV as 0.15 eV. HSE06, which hadn't been chosen beforehand, did better on the same five, with 0.37 eV in a value and 0.16 eV in a change. The barrier for electrons did worse than predicting no change, with a mean error of 1.2 eV on six junctions, whose values were derived from valence offsets and gaps, or from tunnelling fits that their authors call underestimates (Kim et al., 2017 and 2019; Cho et al., 2021). Alloys and the gaps are unchecked.", "properties": {"barrier for holes": {"bar": "missed, with too few cases, an error in a change of 0.43 eV, against a bar of 0.35 and 0.73 for predicting no change, and an error in a value of 0.58 eV, against a bar of 0.17", "least_change_taken_as_resolved": "0.75 eV"}}, "failed": {"barrier for electrons": "an error in a change of 0.83 eV, against a bar of 0.13 and 0.27 for predicting no change"}}, "warnings": "An alloy is one small ordered cell, the interfaces are undoped, and the atoms don't vibrate. Whether a layer could be grown, or would relax its strain, separate or take another structure, is untested. Each bulk layer keeps a centre of inversion, so a ferroelectric is calculated unpolarised. The superlattice's free planes can polarise. In five junctions with a titanate, barring their moves in the plane changed the r²SCAN line-up by up to 0.05 eV. Relaxed in the DFT code's r²SCAN, eleven alloys' lattice constants lay from 0.1% below to 0.8% above the interpolated ones, so an alloy's strains can be out by that much. Two B cations in equal amounts are in rock-salt order, whose gap may be far from a random alloy's. The layers share an AO plane at one interface and a BO₂ plane at the other, and the barriers are the mean of the two. Those planes leave no charge even where the cations' valences differ, so any electron gas is left out.", "definitions": "The barrier for electrons is the second layer's conduction edge less the first's, and that for holes is the first's valence edge less the second's. Of the four methods, the last is the result, and the only one that the check against measurements speaks of. The substrate only sets the lattice in the plane. Strain is positive under tension, against a lattice that in an alloy is interpolated linearly between calculated ones.", "barriers_from_the_first_layer_into_the_second_eV": {"r²SCAN": {"electrons": -0.505, "holes": -0.086}, "HSE06": {"electrons": -0.357, "holes": -0.188}, "dielectric-dependent hybrid": {"electrons": -0.467, "holes": -0.332}, "that hybrid with spin–orbit coupling": {"electrons": -0.473, "holes": -0.312}}, "calculated_alignment": "straddling (type I)", "layers": [{"material": "K₀.₅Ag₀.₅Nb₀.₅Sb₀.₅O₃", "is_an_ordered_model_of_an_alloy": true, "strains_along_the_cell_vectors_in_the_plane_percent": [1.06, 1.06], "principal_strains_in_the_plane_percent": [1.06, 1.06], "strain_along_the_growth_percent": -0.08, "mean_bonds_A": {"Nb–O": 1.99, "Sb–O": 1.986}, "mean_B_O_B_angles_degrees": {"in the plane": 179.8, "across the plane": 180.0}, "electronic_permittivity_r2scan": 4.88, "share_of_exact_exchange": 0.205, "orbitals_of_the_edges_r2scan": {"valence": {"O 2p": 0.794, "Ag 4d": 0.203}, "conduction": {"O 2s": 0.211, "O 2p": 0.122, "Nb 4d": 0.33, "Sb 5s": 0.331}}, "gap_eV": {"r²SCAN": 2.817, "HSE06": 3.853, "dielectric-dependent hybrid": 4.175, "that hybrid with spin–orbit coupling": 4.156}, "structure_before_relaxing_A": {"symbols": ["O", "O", "O", "O", "O", "O", "O", "O", "O", "O", "O", "O", "Nb", "Sb", "Sb", "Nb", "K", "Ag", "K", "Ag"], "cell": [[5.643, 0.0, 0.0], [0.0, 5.643, 0.0], [0.0, 0.0, 7.846362]], "positions": [[1.269675, 1.551825, -0.196183], [4.091175, 1.269675, 0.196183], [1.551825, 4.373325, -0.196183], [4.373325, 4.091175, 0.196183], [0.282115, 0.0, 1.961591], [2.539385, 2.8215, 1.961591], [1.269675, 1.551825, 4.119364], [4.091175, 1.269675, 3.726998], [1.551825, 4.373325, 4.119364], [4.373325, 4.091175, 3.726998], [-0.282115, 0.0, 5.884772], [3.103615, 2.8215, 5.884772], [0.0, 0.0, 0.0], [2.8215, 2.8215, 0.0], [0.0, 0.0, 3.923181], [2.8215, 2.8215, 3.923181], [2.8215, 0.0, 1.961591], [0.0, 2.8215, 1.961591], [2.8215, 0.0, 5.884772], [0.0, 2.8215, 5.884772]]}, "structure_after_relaxing_A": {"symbols": ["O", "O", "O", "O", "O", "O", "O", "O", "O", "O", "O", "O", "Nb", "Sb", "Sb", "Nb", "K", "Ag", "K", "Ag"], "cell": [[5.643, 0.0, 0.0], [0.0, 5.643, 0.0], [-0.000275, 0.000176, 7.88961]], "positions": [[1.409739, 1.414706, 7.889308], [4.233048, 1.414656, 0.00036], [1.409677, 4.22852, 7.88925], [4.232986, 4.22847, 0.000302], [0.000348, 5.9e-05, 1.974016], [2.820861, 2.821551, 1.970819], [1.407055, 1.411308, 3.945143], [4.236309, 1.411965, 3.944444], [1.406416, 4.231211, 3.945166], [4.235671, 4.231868, 3.944467], [5.642377, 0.000117, 5.915594], [2.821864, 2.821625, 5.918791], [0.0, -0.0, 0.0], [2.8215, 2.8215, 0.0], [-0.000137, 8.8e-05, 3.944805], [2.821363, 2.821588, 3.944805], [2.821578, -0.000125, 1.972276], [-0.000128, 2.821585, 1.972198], [2.821147, 0.000301, 5.917334], [-0.000147, 2.821591, 5.917412]]}}, {"material": "SrTiO₃", "is_an_ordered_model_of_an_alloy": false, "strains_along_the_cell_vectors_in_the_plane_percent": [2.15, 2.15], "principal_strains_in_the_plane_percent": [2.15, 2.15], "strain_along_the_growth_percent": -1.34, "mean_bonds_A": {"Ti–O": 1.976}, "mean_B_O_B_angles_degrees": {"in the plane": 174.3, "across the plane": 171.3}, "electronic_permittivity_r2scan": 5.69, "share_of_exact_exchange": 0.176, "orbitals_of_the_edges_r2scan": {"valence": {"O 2p": 0.998}, "conduction": {"O 2p": 0.008, "Ti 3d": 0.992}}, "gap_eV": {"r²SCAN": 2.226, "HSE06": 3.309, "dielectric-dependent hybrid": 3.376, "that hybrid with spin–orbit coupling": 3.371}, "structure_before_relaxing_A": {"symbols": ["O", "O", "O", "O", "O", "O", "O", "O", "O", "O", "O", "O", "Ti", "Ti", "Ti", "Ti", "Sr", "Sr", "Sr", "Sr"], "cell": [[5.643, 0.0, 0.0], [0.0, 5.643, 0.0], [0.0, 0.0, 7.712735]], "positions": [[1.269675, 1.551825, -0.192821], [4.091175, 1.269675, 0.192821], [1.551825, 4.373325, -0.192821], [4.373325, 4.091175, 0.192821], [0.282146, 0.0, 1.928184], [2.539354, 2.8215, 1.928184], [1.269675, 1.551825, 4.049189], [4.091175, 1.269675, 3.663546], [1.551825, 4.373325, 4.049189], [4.373325, 4.091175, 3.663546], [-0.282146, 0.0, 5.784551], [3.103646, 2.8215, 5.784551], [0.0, 0.0, 0.0], [2.8215, 2.8215, 0.0], [0.0, 0.0, 3.856367], [2.8215, 2.8215, 3.856367], [2.8215, 0.0, 1.928184], [0.0, 2.8215, 1.928184], [2.8215, 0.0, 5.784551], [0.0, 2.8215, 5.784551]]}, "structure_after_relaxing_A": {"symbols": ["O", "O", "O", "O", "O", "O", "O", "O", "O", "O", "O", "O", "Ti", "Ti", "Ti", "Ti", "Sr", "Sr", "Sr", "Sr"], "cell": [[5.643, 0.0, 0.0], [0.0, 5.643, 0.0], [0.0, 0.0, 7.70737]], "positions": [[1.410666, 1.41084, 7.608095], [4.232166, 1.41066, 0.099275], [1.410834, 4.23234, 7.608095], [4.232334, 4.23216, 0.099275], [0.146539, 3e-05, 1.926843], [2.674961, 2.82153, 1.926843], [1.410666, 1.41084, 3.95296], [4.232166, 1.41066, 3.75441], [1.410834, 4.23234, 3.95296], [4.232334, 4.23216, 3.75441], [5.496461, -3e-05, 5.780528], [2.968039, 2.82147, 5.780528], [0.0, 0.0, 0.0], [2.8215, 2.8215, 0.0], [0.0, -0.0, 3.853685], [2.8215, 2.8215, 3.853685], [2.817383, -4.8e-05, 1.926843], [0.004117, 2.821452, 1.926843], [2.825617, 4.8e-05, 5.780528], [-0.004117, 2.821548, 5.780528]]}}], "superlattice": {"thicknesses_A": {"K₀.₅Ag₀.₅Nb₀.₅Sb₀.₅O₃": 21.7, "SrTiO₃": 25.0}, "atoms_held": [1, 3, 6, 8, 11, 14, 17, 20, 23, 26, 29, 31, 34, 36, 39, 42, 45, 48, 51, 53, 56, 59, 63, 66, 70, 73, 76, 79, 82, 85, 89, 92, 95, 98, 102, 105, 108, 111, 115, 118], "structure_before_relaxing_A": {"symbols": ["O", "O", "O", "O", "O", "O", "O", "O", "O", "O", "O", "O", "O", "O", "O", "O", "O", "O", "O", "O", "O", "O", "O", "O", "O", "O", "O", "O", "O", "O", "O", "O", "O", "Nb", "Nb", "Nb", "Sb", "Sb", "Sb", "Sb", "Sb", "Nb", "Nb", "Nb", "K", "K", "K", "Ag", "Ag", "Ag", "K", "K", "Ag", "Ag", "Ag", "O", "O", "O", "O", "O", "O", "O", "O", "O", "O", "O", "O", "O", "O", "O", "O", "O", "O", "O", "O", "O", "O", "O", "O", "O", "O", "O", "O", "O", "O", "O", "O", "O", "O", "O", "O", "O", "O", "O", "Ti", "Ti", "Ti", "Ti", "Ti", "Ti", "Ti", "Ti", "Ti", "Ti", "Ti", "Ti", "Ti", "Sr", "Sr", "Sr", "Sr", "Sr", "Sr", "Sr", "Sr", "Sr", "Sr", "Sr", "Sr", "Sr"], "cell": [[5.643, 0.0, 0.0], [0.0, 5.643, 0.0], [-0.000756, 0.000484, 46.74538]], "positions": [[1.409258, 1.415014, 46.745078], [1.409739, 1.414706, 7.889308], [1.409464, 1.414882, 15.778918], [4.232773, 1.414832, 7.88997], [4.232498, 1.415008, 15.77958], [1.409196, 4.228828, 46.74502], [1.409677, 4.22852, 7.88925], [1.409402, 4.228696, 15.77886], [4.232711, 4.228646, 7.889912], [4.232436, 4.228822, 15.779522], [0.000348, 5.9e-05, 1.974016], [7.3e-05, 0.000235, 9.863626], [-0.000202, 0.000411, 17.753236], [2.820861, 2.821551, 1.970819], [2.820586, 2.821727, 9.860429], [2.820311, 2.821903, 17.750039], [1.407055, 1.411308, 3.945143], [1.40678, 1.411484, 11.834753], [1.406505, 1.41166, 19.724363], [4.236309, 1.411965, 3.944444], [4.236034, 1.412141, 11.834054], [4.235759, 1.412317, 19.723664], [1.406416, 4.231211, 3.945166], [1.406141, 4.231387, 11.834776], [1.405866, 4.231563, 19.724386], [4.235671, 4.231868, 3.944467], [4.235396, 4.232044, 11.834077], [4.235121, 4.23222, 19.723687], [5.642377, 0.000117, 5.915594], [5.642102, 0.000293, 13.805204], [2.821864, 2.821625, 5.918791], [2.821589, 2.821801, 13.808401], [2.821314, 2.821977, 21.698011], [-0.0, -0.0, 0.0], [5.642725, 0.000176, 7.88961], [5.64245, 0.000352, 15.77922], [2.821225, 2.821676, 7.88961], [2.82095, 2.821852, 15.77922], [5.642863, 8.8e-05, 3.944805], [5.642588, 0.000264, 11.834415], [5.642313, 0.00044, 19.724025], [2.821363, 2.821588, 3.944805], [2.821088, 2.821764, 11.834415], [2.820813, 2.82194, 19.724025], [2.821578, 5.642875, 1.972276], [2.821303, 5.643051, 9.861886], [2.821028, 0.000227, 17.751496], [5.642872, 2.821585, 1.972198], [5.642597, 2.821761, 9.861808], [5.642322, 2.821937, 17.751418], [2.821147, 0.000301, 5.917334], [2.820872, 0.000477, 13.806944], [5.642853, 2.821591, 5.917412], [5.642578, 2.821767, 13.807022], [5.642303, 2.821943, 21.696632], [1.40991, 1.411324, 23.523995], [1.40991, 1.411324, 31.231365], [1.40991, 1.411324, 38.938735], [4.23141, 1.411144, 23.722545], [4.23141, 1.411144, 31.429915], [4.23141, 1.411144, 39.137285], [4.232166, 1.41066, 0.099275], [1.410078, 4.232824, 23.523995], [1.410078, 4.232824, 31.231365], [1.410078, 4.232824, 38.938735], [4.231578, 4.232644, 23.722545], [4.231578, 4.232644, 31.429915], [4.231578, 4.232644, 39.137285], [4.232334, 4.23216, 0.099275], [0.145783, 0.000514, 25.550113], [0.145783, 0.000514, 33.257483], [0.145783, 0.000514, 40.964853], [2.674205, 2.822014, 25.550113], [2.674205, 2.822014, 33.257483], [2.674205, 2.822014, 40.964853], [1.40991, 1.411324, 27.57623], [1.40991, 1.411324, 35.2836], [1.40991, 1.411324, 42.99097], [4.23141, 1.411144, 27.37768], [4.23141, 1.411144, 35.08505], [4.23141, 1.411144, 42.79242], [1.410078, 4.232824, 27.57623], [1.410078, 4.232824, 35.2836], [1.410078, 4.232824, 42.99097], [4.231578, 4.232644, 27.37768], [4.231578, 4.232644, 35.08505], [4.231578, 4.232644, 42.79242], [5.495705, 0.000454, 21.696428], [5.495705, 0.000454, 29.403798], [5.495705, 0.000454, 37.111168], [5.495705, 5.643454, 44.818538], [2.967283, 2.821954, 29.403798], [2.967283, 2.821954, 37.111168], [2.967283, 2.821954, 44.818538], [5.642244, 0.000484, 23.62327], [5.642244, 0.000484, 31.33064], [5.642244, 0.000484, 39.03801], [2.820744, 2.821984, 23.62327], [2.820744, 2.821984, 31.33064], [2.820744, 2.821984, 39.03801], [2.8215, 2.8215, -0.0], [5.642244, 0.000484, 27.476955], [5.642244, 0.000484, 35.184325], [5.642244, 0.000484, 42.891695], [2.820744, 2.821984, 27.476955], [2.820744, 2.821984, 35.184325], [2.820744, 2.821984, 42.891695], [2.816627, 0.000436, 25.550113], [2.816627, 0.000436, 33.257483], [2.816627, 0.000436, 40.964853], [0.003361, 2.821936, 25.550113], [0.003361, 2.821936, 33.257483], [0.003361, 2.821936, 40.964853], [2.824861, 0.000532, 21.696428], [2.824861, 0.000532, 29.403798], [2.824861, 0.000532, 37.111168], [2.824861, 0.000532, 44.818538], [5.638127, 2.822032, 29.403798], [5.638127, 2.822032, 37.111168], [5.638127, 2.822032, 44.818538]]}, "structure_after_relaxing_A": {"symbols": ["O", "O", "O", "O", "O", "O", "O", "O", "O", "O", "O", "O", "O", "O", "O", "O", "O", "O", "O", "O", "O", "O", "O", "O", "O", "O", "O", "O", "O", "O", "O", "O", "O", "Nb", "Nb", "Nb", "Sb", "Sb", "Sb", "Sb", "Sb", "Nb", "Nb", "Nb", "K", "K", "K", "Ag", "Ag", "Ag", "K", "K", "Ag", "Ag", "Ag", "O", "O", "O", "O", "O", "O", "O", "O", "O", "O", "O", "O", "O", "O", "O", "O", "O", "O", "O", "O", "O", "O", "O", "O", "O", "O", "O", "O", "O", "O", "O", "O", "O", "O", "O", "O", "O", "O", "O", "Ti", "Ti", "Ti", "Ti", "Ti", "Ti", "Ti", "Ti", "Ti", "Ti", "Ti", "Ti", "Ti", "Sr", "Sr", "Sr", "Sr", "Sr", "Sr", "Sr", "Sr", "Sr", "Sr", "Sr", "Sr", "Sr"], "cell": [[5.643, 0.0, 0.0], [0.0, 5.643, 0.0], [-0.000756, 0.000484, 46.74538]], "positions": [[1.400109, 1.398445, 46.631178], [1.409739, 1.414706, 7.889308], [1.401074, 1.412169, 15.745301], [4.232773, 1.414832, 7.88997], [4.228669, 1.415371, 15.808242], [1.400047, 4.245396, 46.63112], [1.409677, 4.22852, 7.88925], [1.401012, 4.231408, 15.745243], [4.232711, 4.228646, 7.889912], [4.228607, 4.228459, 15.808184], [0.03344, 5.9e-05, 1.993722], [7.3e-05, 0.000235, 9.863626], [0.067377, 0.000411, 17.761846], [2.751111, 2.821551, 1.967637], [2.820586, 2.821727, 9.860429], [2.705822, 2.821903, 17.741544], [1.407289, 1.40751, 3.961761], [1.40678, 1.411484, 11.834753], [1.442543, 1.378237, 19.848514], [4.24058, 1.412949, 3.918563], [4.236034, 1.412141, 11.834054], [4.223022, 1.394208, 19.658267], [1.40665, 4.235009, 3.961784], [1.406141, 4.231387, 11.834776], [1.441904, 4.264987, 19.848537], [4.239942, 4.230883, 3.918586], [4.235396, 4.232044, 11.834077], [4.222384, 4.250328, 19.65829], [5.628991, 0.000117, 5.920525], [5.642102, 0.000293, 13.805204], [2.835653, 2.821625, 5.922759], [2.821589, 2.821801, 13.808401], [2.951153, 2.821977, 21.660912], [0.113578, 0.0, 0.049125], [5.642725, 0.000176, 7.88961], [5.651495, 0.000352, 15.773778], [2.821225, 2.821676, 7.88961], [2.815378, 2.821852, 15.780541], [5.646456, 8.8e-05, 3.963019], [5.642588, 0.000264, 11.834415], [5.655006, 0.00044, 19.727461], [2.821188, 2.821588, 3.926298], [2.821088, 2.821764, 11.834415], [2.850303, 2.82194, 19.741117], [2.856429, 5.642875, 1.965312], [2.821303, 5.643051, 9.861886], [2.821334, 0.000227, 17.739046], [5.701205, 2.821585, 1.988901], [5.642597, 2.821761, 9.861808], [5.655221, 2.821937, 17.728482], [2.823468, 0.000301, 5.918197], [2.820872, 0.000477, 13.806944], [5.642192, 2.821591, 5.924472], [5.642578, 2.821767, 13.807022], [5.717017, 2.821944, 21.846885], [1.396612, 1.377297, 23.544111], [1.40991, 1.411324, 31.231365], [1.447459, 1.419371, 38.941185], [4.169337, 1.404543, 23.756458], [4.23141, 1.411144, 31.429915], [4.271388, 1.400598, 39.135457], [4.216665, 1.426373, -0.019232], [1.39678, 4.266852, 23.54411], [1.410078, 4.232824, 31.231365], [1.447627, 4.224777, 38.941185], [4.169505, 4.239245, 23.756458], [4.231578, 4.232644, 31.429915], [4.271556, 4.24319, 39.135457], [4.216833, 4.216446, -0.019232], [0.156971, 0.000514, 25.543226], [0.145783, 0.000514, 33.257483], [0.137664, 0.000514, 40.962891], [2.66651, 2.822014, 25.552036], [2.674205, 2.822014, 33.257483], [2.686956, 2.822014, 40.964646], [1.454807, 1.422793, 27.585583], [1.40991, 1.411324, 35.2836], [1.3802, 1.394212, 42.969289], [4.27623, 1.400735, 27.373089], [4.23141, 1.411144, 35.08505], [4.205357, 1.421469, 42.809605], [1.454975, 4.221355, 27.585583], [1.410078, 4.232824, 35.2836], [1.380368, 4.249935, 42.969289], [4.276398, 4.243053, 27.373089], [4.231578, 4.232644, 35.08505], [4.205525, 4.22232, 42.809605], [5.461854, 0.000454, 21.666856], [5.516665, 0.000454, 29.405286], [5.495705, 0.000454, 37.111168], [5.506225, 5.643454, 44.817351], [2.994556, 2.821954, 29.407533], [2.967283, 2.821954, 37.111168], [2.874706, 2.821954, 44.815046], [5.777758, 0.000484, 23.613669], [5.642244, 0.000484, 31.33064], [5.549816, 0.000484, 39.034161], [2.959598, 2.821984, 23.654064], [2.820744, 2.821984, 31.33064], [2.729862, 2.821984, 39.039021], [2.983759, 2.8215, 0.053915], [5.536259, 0.000484, 27.464477], [5.642244, 0.000484, 35.184325], [5.770368, 0.000484, 42.871466], [2.716387, 2.821984, 27.488759], [2.820744, 2.821984, 35.184325], [2.943998, 2.821984, 42.907768], [2.815938, 0.000436, 25.569765], [2.816627, 0.000436, 33.257483], [2.829339, 0.000436, 40.953967], [0.02506, 2.821936, 25.506447], [0.003361, 2.821936, 33.257483], [0.017509, 2.821936, 40.966357], [2.876113, 0.000532, 21.789421], [2.790006, 0.000532, 29.418812], [2.824861, 0.000532, 37.111168], [2.917188, 0.000532, 44.79863], [5.603981, 2.822032, 29.402549], [5.638127, 2.822032, 37.111168], [5.741163, 2.822032, 44.821126]]}}, "run_times": ["r²SCAN relaxation of a strained layer in the DFT code, 4 runs (20 atoms): 23 to 112 s each on 16 vCPUs (AMD EPYC, Intel Xeon).", "r²SCAN bands and permittivity of a strained layer in the DFT code, 2 runs (20 atoms): 62 to 174 s each on 16 vCPUs (AMD EPYC, Intel Xeon).", "r²SCAN, HSE06, dielectric-dependent hybrid and spin–orbit levels of a strained layer in the DFT code, 2 runs (20 atoms): 100 to 216 s each on 16 vCPUs (AMD EPYC, Intel Xeon).", "r²SCAN relaxation of the superlattice (120 atoms): 543 s on 16 vCPUs (Intel Xeon)."]}